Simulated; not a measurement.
{"formula": "Zr2Fe12P7", "space_group": "P-6", "property": "orbital make-up of the electronic states", "method": {"name": "r²SCAN, with Löwdin's projections of the states", "program": "our DFT code", "known_error": "In our tests on 61 crystals, our DFT code and VASP agreed within 0.05 eV on a centre and 1 point on a share nine times in ten, but another choice of orbitals often changes a share by 10 to 60% of itself, and typically moves a centre by 0.1 eV, or by 0.3 for an early metal's d and 0.7 for a metal's p."}, "notes": ["Our DFT code projects the states on free atoms' orbitals, made orthogonal by Löwdin's method, and our own script averages over energy, so counts and shares are approximate.", "A shell's centre is the mean energy of the middle 80% of its filled states, over all its element's atoms, and its marks are the means around their 10% and 90% points. Its count includes its share of the bonds, so a formally empty shell has one too.", "Energies are from the Fermi level, and states are counted down to −12 eV, or −17 for Zr 4d and P 3p. A shell may have gaps between its marks, so its centre is a mean and needn't be a level. Weight in a distant band can pull a mark far out, and the centre too.", "Densities of states are of both spins, and are converged to about 5%, except beside narrow peaks and in dips. Those at the Fermi level are averaged over about 0.1 eV, so beside a steep edge they take in its tail.", "The rest of the states lies in shells that aren't named, such as most elements' outer s, or in no orbital, as between the atoms. Most metals' empty p shells aren't projected on, so their neighbours' counts and shares take in part of that weight.", "The remaining notes are on the crystal's structure and ground state.", "r²SCAN puts the magnetic metals Cr, Fe and Co too low in energy beside many of their compounds, so one that has been made can seem unstable, most of all where that element is among its competing phases.", "r²SCAN can give a metal moments that are too large, or that the real one lacks, and can choose the wrong order."], "caution": "The crystal's structure or ground state is in some doubt; see the notes after the results.", "structure": {"cell": {"a": 8.845, "c": 3.637}, "sites": [["Zr", "1a", 0, 0, 0], ["Zr", "1d", "1/3", "2/3", 0.5], ["Fe", "3j", 0.0919, 0.3937, 0], ["Fe", "3j", 0.3859, 0.2105, 0], ["Fe", "3k", 0.052, 0.7687, 0.5], ["Fe", "3k", 0.5472, 0.1178, 0.5], ["P", "1e", "2/3", "1/3", 0], ["P", "3j", 0.0845, 0.6385, 0], ["P", "3k", 0.2574, 0.0431, 0.5]], "relaxed_in": "r²SCAN", "starting_structure": "a measured one from the Crystallography Open Database"}, "values": {"filled_shells": {"Zr 4d": {"electrons_per_atom": 3.2, "centre_eV": -2.97, "lower_mark_eV": -8.2, "upper_mark_eV": -0.6}, "Fe 3d": {"electrons_per_atom": 6.9, "centre_eV": -2.25, "lower_mark_eV": -5.1, "upper_mark_eV": -0.5}, "P 3p": {"electrons_per_atom": 3.7, "centre_eV": -5.37, "lower_mark_eV": -7.2, "upper_mark_eV": -2.6}}, "states_at_the_fermi_level_per_eV_per_atom": 0.26, "mean_states_per_eV_per_atom_in_ranges_from_the_fermi_level": {"−1.5 to 0 eV": 1.08, "−0.3 to 0 eV": 0.66, "0 to 0.3 eV": 0.23, "0 to 1.5 eV": 0.65}, "shares_at_the_fermi_level_percent": {"Fe 3d": 82, "Zr 4d": 7, "P 3p": 5, "the rest": 6}, "states_at_the_fermi_level_per_eV_per_atom_of_its_element": {"Zr 4d": 0.19, "Fe 3d": 0.37, "P 3p": 0.035}}, "ground_state": {"method": "r²SCAN", "program": "our DFT code", "energy_above_hull_meV_per_atom": 9, "magnetic_order": "antiferromagnetic", "kind_of_order_is_decided_in_this_method": false}, "notes_on_the_results": {"notes": ["Within 1.5 eV of the Fermi level the density of states, per eV and atom and averaged over about 0.1 eV, is highest (1.33) at −0.50 eV. Within 1.5 eV of the Fermi level it is lowest (0.18) at +0.15 eV.", "The remaining notes are on the crystal's structure and ground state.", "The magnetic order is undecided, since the lowest states are too close to rank with confidence."]}, "run_times": {"this_property": ["Our DFT code, r²SCAN single point with density of states (42 atoms, 120 k-points, 720-point k-mesh for the density of states, spin-polarised): 18 min on 16 vCPUs (AMD EPYC)."]}}